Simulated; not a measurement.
{"formula": "C26H30N8O6S2", "space_group": "P-1", "property": "relaxed structure and formation energy", "method": {"name": "r²SCAN+rVV10", "program": "dft", "known_error": "On molecular and organic crystals with hydrogen in our tests, none with a Hubbard U, it put 14 formation energies 0.1 eV per atom below their measured enthalpies, and made volumes 5% too small, on average. Its competing phases and elements may have used any of our builds. Put on one zero, their energies agreed within 0.13 meV per atom in nine of ten, but about one magnetic run in fifty ended in another state."}, "notes": ["The hull is built from a list of measured and predicted phases of these elements, in the same method. Most of those were relaxed by a learned potential and then loosely by DFT, which in a few left the potential's cell as it was.", "The formation energy leaves out zero-point energy, which matters with so much hydrogen, and in our tests those of compounds rich in N–H bonds lay 0.06 to 0.19 eV per atom below their measured enthalpies.", "The cohesive energy is relative to free atoms, and not to free molecules.", "An organic compound can lie far above the hull and still keep, since its bonds change only over high barriers.", "The groups are judged by their atoms' distances, and leave out bonds to metals.", "A label such as C1 counts that element's sites, in the structure's order.", "The formation energy is relative to graphite, H₂ molecules, O₂ molecules, N₂ molecules and orthorhombic S₈.", "Our list of phases has no other structure of this formula, so none was compared.", "In a crystal of molecules, the gap in r²SCAN+rVV10 was typically 35 to 45% narrower than by G₀W₀ in our tests."], "structure": {"cell": {"a": 6.063, "b": 7.168, "c": 15.675, "alpha": 93.27, "beta": 95.19, "gamma": 95.9}, "sites": [["C", "2i", 0.0053, 0.0654, 0.1976], ["C", "2i", 0.0407, 0.9713, 0.9586], ["C", "2i", 0.0574, 0.7548, 0.5822], ["C", "2i", 0.0808, 0.0085, 0.1203], ["C", "2i", 0.159, 0.5781, 0.2141], ["C", "2i", 0.1956, 0.8571, 0.8013], ["C", "2i", 0.1875, 0.517, 0.1305], ["C", "2i", 0.2435, 0.8943, 0.9559], ["C", "2i", 0.3199, 0.8386, 0.8786], ["C", "2i", 0.3377, 0.6767, 0.2649], ["C", "2i", 0.3939, 0.5549, 0.0985], ["C", "2i", 0.4264, 0.3454, 0.8496], ["C", "2i", 0.4546, 0.2858, 0.7664], ["H", "2i", -0.0007, 0.5506, 0.2394], ["H", "2i", 0.0552, 0.0385, 0.5816], ["H", "2i", 0.0511, 0.4401, 0.0892], ["H", "2i", 0.1055, 0.049, 0.257], ["H", "2i", 0.1118, 0.4812, 0.5895], ["H", "2i", 0.2373, 0.9478, 0.1224], ["H", "2i", 0.24, 0.4103, 0.4202], ["H", "2i", 0.2509, 0.1678, 0.4051], ["H", "2i", 0.2565, 0.8128, 0.7413], ["H", "2i", 0.3178, 0.9614, 0.5884], ["H", "2i", 0.2684, 0.3144, 0.8758], ["H", "2i", 0.3283, 0.6265, 0.5551], ["H", "2i", 0.3452, 0.8775, 0.0146], ["H", "2i", 0.317, 0.2084, 0.7259], ["H", "2i", 0.4782, 0.781, 0.8788], ["O", "2i", 0.0672, 0.733, 0.381], ["O", "2i", 0.3924, 0.96, 0.3778], ["O", "2i", 0.4376, 0.6496, 0.4282], ["N", "2i", 0.1496, 0.9299, 0.5772], ["N", "2i", 0.1601, 0.2783, 0.4119], ["N", "2i", 0.1846, 0.6132, 0.5833], ["N", "2i", 0.405, 0.4864, 0.0131], ["S", "2i", 0.3061, 0.7602, 0.3711]], "relaxed_in": "r²SCAN+rVV10", "before_relaxation": {"source": "a measured one from the Crystallography Open Database", "space_group": "P-1", "cell": {"a": 6.163, "b": 7.213, "c": 16.053, "alpha": 95.26, "beta": 94.76, "gamma": 94.61}, "sites": [["C", "2i", 0.0056, 0.0606, 0.1939], ["C", "2i", 0.0404, 0.9721, 0.9586], ["C", "2i", 0.0574, 0.7609, 0.5824], ["C", "2i", 0.0796, 0.0055, 0.1172], ["C", "2i", 0.1657, 0.5743, 0.2126], ["C", "2i", 0.1911, 0.861, 0.8022], ["C", "2i", 0.1945, 0.5151, 0.1296], ["C", "2i", 0.2394, 0.8944, 0.9531], ["C", "2i", 0.314, 0.8401, 0.8763], ["C", "2i", 0.3385, 0.6713, 0.2632], ["C", "2i", 0.395, 0.5543, 0.0985], ["C", "2i", 0.4319, 0.3471, 0.8504], ["C", "2i", 0.4599, 0.2892, 0.7679], ["H", "2i", 0.0289, 0.5483, 0.2343], ["H", "2i", 0.072, 0.0273, 0.58], ["H", "2i", 0.0773, 0.448, 0.0942], ["H", "2i", 0.0908, 0.0445, 0.2444], ["H", "2i", 0.1112, 0.5017, 0.5853], ["H", "2i", 0.2149, 0.9512, 0.116], ["H", "2i", 0.2195, 0.3776, 0.4124], ["H", "2i", 0.2354, 0.1681, 0.4139], ["H", "2i", 0.2412, 0.8222, 0.7496], ["H", "2i", 0.2939, 0.9488, 0.5774], ["H", "2i", 0.2955, 0.3199, 0.8722], ["H", "2i", 0.318, 0.6299, 0.5806], ["H", "2i", 0.326, 0.8782, 0.0033], ["H", "2i", 0.3424, 0.2227, 0.7325], ["H", "2i", 0.4505, 0.7881, 0.8744], ["O", "2i", 0.0726, 0.7266, 0.3787], ["O", "2i", 0.3954, 0.943, 0.3823], ["O", "2i", 0.4297, 0.6281, 0.4207], ["N", "2i", 0.1516, 0.9314, 0.5796], ["N", "2i", 0.1563, 0.2644, 0.4142], ["N", "2i", 0.1756, 0.6142, 0.5828], ["N", "2i", 0.4075, 0.4852, 0.0126], ["S", "2i", 0.3069, 0.7475, 0.3695]]}}, "values": {"formation_energy_eV_per_atom": -0.238, "energy_above_hull_meV_per_atom": 179, "cohesive_energy_eV_per_atom": 4.85, "band_gap_eV": 2.04, "gap_is_direct": true, "least_direct_gap_eV": 2.04, "density_g_per_cm3": 1.52, "volume_Å3_per_atom": 9.35, "magnetic_order": "none", "covalent_groups_of_non_metals_per_formula_unit": {"C12H10": 1, "CH6N3": 2, "C12H8N2O6S2": 1}, "dimensions_of_bonding": 0, "is_polar": false, "nearest_neighbours_Å": {"H–N": 1.01, "C–H": 1.08, "N–N": 1.26, "C–N": 1.33, "C–C": 1.38, "O–S": 1.47}, "neighbours": {"C1, C4, C5, C6, C7, C8, C9, C12 and C13": "1 H at 1.08 Å and 2 C at 1.38 to 1.40 Å (C–C–C 119 to 121°)", "C2": "3 C (2 at 1.40 and 1 at 1.48 Å)", "C3": "3 N (2 at 1.33 and 1 at 1.34 Å)", "C10": "2 C at 1.39 and 1.40 Å (121° apart) and 1 S at 1.77 Å", "C11": "2 C at 1.40 Å and 1 N at 1.41 Å", "H1, H3, H4, H6, H9, H11, H13, H14 and H15": "1 C at 1.08 Å", "H2, H5, H7, H8 and H10": "1 N at 1.01 to 1.02 Å, facing 1 O at 1.81 to 1.98 Å (N–H···O 164 to 172°)", "H12": "1 N at 1.01 Å, facing 1 O at 2.16 Å (N–H···O 139°)", "O1, O2 and O3": "1 S at 1.47 Å", "N1, N2 and N3": "2 H at 1.01 to 1.02 Å (117 to 119° apart) and 1 C at 1.33 to 1.34 Å", "N4": "1 N at 1.26 Å and 1 C at 1.41 Å (N–N–C 114°)", "S": "3 O at 1.47 Å and 1 C at 1.77 Å"}, "lowest_mixture_of_other_formulas": [{"formula": "C", "share_of_atoms": 0.333}, {"formula": "(NH4)2S", "space_group": "Fm-3m", "share_of_atoms": 0.267, "formation_energy_eV_per_atom": -0.377, "structure_is_from": "OQMD"}, {"formula": "NH4CH2O2N", "space_group": "Ibam", "share_of_atoms": 0.229, "formation_energy_eV_per_atom": -0.731, "structure_is_from": "the Materials Project"}, {"formula": "(NH4)2CO3·H2O", "space_group": "Pnma", "share_of_atoms": 0.118, "formation_energy_eV_per_atom": -0.855, "structure_is_from": "OQMD"}, {"formula": "(NH4)2SO4", "space_group": "Pna2_1", "share_of_atoms": 0.052, "formation_energy_eV_per_atom": -0.92, "structure_is_from": "the Materials Project"}], "energy_above_that_mixture_meV_per_atom": 179}, "measured": ["Measured at 200 K: a = 6.163 Å, b = 7.213 Å, c = 16.053 Å, α = 95.26°, β = 94.76° and γ = 94.61° (Journal of the American Chemical Society, 2010; COD 4103285). The relaxed volume is 4.5% smaller. In the measured cell, the relaxed fractional coordinates put every atom but H within 0.19 Å of its measured place, and every H within 0.42 Å. A measured place of H is often rough, above all where it was found with X-rays, which hardly see H and put it too near the atom that it is bonded to."], "notes_on_the_results": {"notes": ["DFT reaches this structure both by itself and after a learned potential has taken the relaxation's first steps. No distortion of lower symmetry was looked for, except any that an order of spins or orbitals brings, so the crystal may be unstable against one.", "The strongest bonds, judged by their lengths, form separate C₁₂H₈O₆N₂S₂, C₁₂H₁₀ and CH₆N₃ groups, and the shortest contact between those is H–O at 1.81 Å. Between atoms other than H it is O–N at 2.82 Å.", "No moments survive from a start with parallel spins.", "The band gap is direct, at the zone-boundary point k = (0.5, −0.5, 0). The valence bands are as high at the zone-boundary point k = (0.5, 0, −0.5), to within 0.01 eV. Here k is in the reciprocal axes of the conventional cell."]}, "run_times": {"relaxation_and_ground_state": ["The learned potential PET-MAD, first guess at the structure, which DFT may not use (72 atoms): 27 s on 4 vCPUs (Intel Xeon).", "r²SCAN+rVV10 single point, 2 runs (72 atoms, 16 k-points, spin-polarised): 18 s each on 16 vCPUs (AMD EPYC).", "r²SCAN+rVV10 relaxation, 4 runs (72 atoms): from 13 s (12 k-points, 6 steps) to 50 s (16 k-points, 12 steps) on 16 vCPUs (AMD EPYC), summing to 1.8 min.", "r²SCAN+rVV10 single point with band energies, 2 runs (72 atoms, 16 k-points): 24 s (bands at 45 k-points) and 26 s (bands at 75 k-points) on 16 vCPUs (AMD EPYC).", "Together these used 54 vCPU-minutes."]}}